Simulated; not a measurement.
{"formula": "C11H23FeN2SSi2", "space_group": "P-1", "property": "relaxed structure and formation energy", "method": {"name": "r²SCAN+rVV10", "program": "dft", "known_error": "On molecular and organic crystals with hydrogen in our tests, none with a Hubbard U, it put 14 formation energies 0.1 eV per atom below their measured enthalpies, and made volumes 5% too small, on average. Its competing phases and elements may have used any of our builds. Put on one zero, their energies agreed within 0.13 meV per atom in nine of ten, but about one magnetic run in fifty ended in another state."}, "notes": ["The hull is built from a list of measured and predicted phases of these elements, in the same method. Most of those were relaxed by a learned potential and then loosely by DFT, which in a few left the potential's cell as it was.", "In our tests the cohesive energies of 22 transition metals missed by 0.4 eV per atom on average, and a compound carries its elements' errors in proportion.", "The formation energy leaves out zero-point energy, which matters with so much hydrogen.", "The cohesive energy is relative to free atoms, and not to free molecules.", "An organic compound can lie far above the hull and still keep, since its bonds change only over high barriers.", "The groups are judged by their atoms' distances, and leave out bonds to metals.", "A label such as N1 counts that element's sites, in the structure's order.", "Our list of phases has no other structure of this formula, so none was compared.", "Without a U, the gap in r²SCAN+rVV10 of a compound with moments on an open d shell can be several times too narrow.", "r²SCAN+rVV10 can choose the wrong magnetic order, or give one to a crystal that really has none."], "caution": "Some of these results are doubtful; see the notes after them.", "structure": {"cell": {"a": 8.963, "b": 9.086, "c": 11.235, "alpha": 106.25, "beta": 95.13, "gamma": 115.11}, "sites": [["N", "2i", 0.2128, 0.1801, 0.2813], ["N", "2i", 0.2503, 0.3706, 0.0816], ["H", "2i", 0.0469, 0.5095, 0.4171], ["H", "2i", 0.0119, 0.6176, 0.747], ["H", "2i", 0.0803, 0.0012, 0.5818], ["H", "2i", 0.0638, 0.2998, 0.9247], ["H", "2i", 0.1122, 0.8155, 0.3083], ["H", "2i", 0.1538, 0.845, 0.5453], ["H", "2i", 0.1776, 0.9645, 0.7068], ["H", "2i", 0.2022, 0.5343, 0.3288], ["H", "2i", 0.1834, 0.4472, 0.6119], ["H", "2i", 0.1835, 0.7874, 0.1651], ["H", "2i", 0.2078, 0.5802, 0.8882], ["H", "2i", 0.2516, 0.2892, 0.6015], ["H", "2i", 0.3037, 0.804, 0.3054], ["H", "2i", 0.3752, 0.4772, 0.5674], ["H", "2i", 0.3837, 0.1303, 0.5448], ["H", "2i", 0.3948, 0.8997, 0.7504], ["H", "2i", 0.3878, 0.2538, 0.7893], ["H", "2i", 0.4473, 0.4609, 0.2365], ["H", "2i", 0.4129, 0.7187, 0.762], ["H", "2i", 0.4373, 0.8578, 0.514], ["H", "2i", 0.4619, 0.0747, 0.1176], ["H", "2i", 0.4905, 0.8085, 0.034], ["H", "2i", 0.4732, 0.6759, 0.474], ["Fe", "2i", 0.1188, 0.1307, 0.1061], ["Si", "2i", 0.1178, 0.2688, 0.3871], ["Si", "2i", 0.346, 0.0943, 0.3121], ["C", "2i", 0.0857, 0.4387, 0.3413], ["C", "2i", 0.0936, 0.9016, 0.6113], ["C", "2i", 0.1849, 0.4031, 0.9858], ["C", "2i", 0.2242, 0.8528, 0.2686], ["C", "2i", 0.2456, 0.38, 0.5575], ["C", "2i", 0.2663, 0.5588, 0.9658], ["C", "2i", 0.4006, 0.4931, 0.1602], ["C", "2i", 0.4225, 0.6854, 0.047], ["C", "2i", 0.464, 0.1828, 0.4839], ["C", "2i", 0.4906, 0.6514, 0.1455], ["C", "2i", 0.4851, 0.8576, 0.7799], ["S", "2i", 0.152, 0.9419, 0.9539]], "relaxed_in": "r²SCAN+rVV10", "before_relaxation": {"source": "a measured one from the Crystallography Open Database", "space_group": "P-1", "cell": {"a": 9.045, "b": 9.259, "c": 11.537, "alpha": 105.22, "beta": 96.81, "gamma": 114.7}, "sites": [["N", "2i", 0.2104, 0.1789, 0.2776], ["N", "2i", 0.2469, 0.3653, 0.0802], ["H", "2i", 0.001, 0.4506, 0.3873], ["H", "2i", 0.0064, 0.6372, 0.7542], ["H", "2i", 0.0728, 0.0041, 0.5976], ["H", "2i", 0.0854, 0.3097, 0.9234], ["H", "2i", 0.1368, 0.8366, 0.3115], ["H", "2i", 0.1536, 0.8781, 0.5744], ["H", "2i", 0.1667, 0.9823, 0.7134], ["H", "2i", 0.1686, 0.5111, 0.3398], ["H", "2i", 0.1794, 0.4254, 0.5899], ["H", "2i", 0.1855, 0.8095, 0.1814], ["H", "2i", 0.2222, 0.5679, 0.8949], ["H", "2i", 0.2304, 0.2775, 0.5807], ["H", "2i", 0.3069, 0.8252, 0.302], ["H", "2i", 0.3474, 0.4407, 0.55], ["H", "2i", 0.3891, 0.1456, 0.5289], ["H", "2i", 0.4012, 0.8785, 0.7453], ["H", "2i", 0.4203, 0.2721, 0.7919], ["H", "2i", 0.4329, 0.4705, 0.2327], ["H", "2i", 0.4331, 0.7268, 0.7621], ["H", "2i", 0.4465, 0.8492, 0.5124], ["H", "2i", 0.4622, 0.0873, 0.1354], ["H", "2i", 0.4741, 0.7803, 0.0377], ["H", "2i", 0.4797, 0.6886, 0.4919], ["Fe", "2i", 0.117, 0.1297, 0.1041], ["Si", "2i", 0.1078, 0.253, 0.3764], ["Si", "2i", 0.3469, 0.0996, 0.3112], ["C", "2i", 0.0623, 0.4135, 0.332], ["C", "2i", 0.0955, 0.9239, 0.6277], ["C", "2i", 0.1872, 0.3962, 0.9825], ["C", "2i", 0.2301, 0.8648, 0.2719], ["C", "2i", 0.231, 0.3622, 0.5444], ["C", "2i", 0.2684, 0.5496, 0.9647], ["C", "2i", 0.3899, 0.4895, 0.1621], ["C", "2i", 0.4157, 0.6744, 0.0485], ["C", "2i", 0.4668, 0.1873, 0.479], ["C", "2i", 0.4773, 0.6435, 0.1486], ["C", "2i", 0.4864, 0.8484, 0.7756], ["S", "2i", 0.1532, 0.9462, 0.9606]]}}, "values": {"formation_energy_eV_per_atom": -0.199, "energy_above_hull_meV_per_atom": 138, "cohesive_energy_eV_per_atom": 4.34, "band_gap_eV": 1.95, "gap_is_direct": false, "least_direct_gap_eV": 1.97, "density_g_per_cm3": 1.41, "volume_Å3_per_atom": 9.65, "magnetic_order": "antiferromagnetic", "kind_of_order_is_decided_in_this_method": true, "net_moment_μB_per_formula_unit": 0.0, "covalent_groups_of_non_metals_per_formula_unit": {"C6H18NSi2": 1, "C5H5N": 1}, "dimensions_of_bonding": 0, "is_polar": false, "nearest_neighbours_Å": {"H–C": 1.08, "N–C": 1.34, "N–Si": 1.74, "N–Fe": 1.92, "Fe–S": 2.2}, "neighbours": {"N1": "2 Si at 1.74 Å (128° apart) and 1 Fe at 1.92 Å", "N2": "2 C at 1.34 Å (119° apart) and 1 Fe at 2.10 Å", "H1, H2, H3, H4, H5, H6, H7, H8, H9, H10, H11, H12, H13, H14, H15, H16, H17, H18, H19, H20, H21, H22 and H23": "1 C at 1.08 to 1.09 Å", "Fe": "2 N at 1.92 and 2.10 Å, 2 S at 2.20 and 2.21 Å and 1 Fe at 2.74 Å [FeN₂S₂ tetrahedron, angles 103 to 120°]", "Si1 and Si2": "1 N at 1.74 Å and 3 C at 1.88 Å [SiNC₃ tetrahedron, angles 105 to 114°]", "C1, C2, C4, C5, C9 and C11": "3 H at 1.09 Å and 1 Si at 1.88 Å", "C3 and C7": "1 H at 1.08 Å, 1 N at 1.34 Å and 1 C at 1.38 to 1.39 Å (N–C–C 122°)", "C6, C8 and C10": "1 H at 1.08 Å and 2 C at 1.38 to 1.39 Å (C–C–C 119°)", "S": "2 Fe at 2.20 and 2.21 Å (77° apart)"}, "shortest_distances_of_other_pairs_Å": {"Fe–Si": 3.06, "Si–Si": 3.12}, "lowest_mixture_of_other_formulas": [{"formula": "CH4", "space_group": "I-43m", "share_of_atoms": 0.719, "formation_energy_eV_per_atom": -0.258, "structure_is_from": "the Materials Project"}, {"formula": "C", "share_of_atoms": 0.119}, {"formula": "Si3N4", "space_group": "P6_3/m", "share_of_atoms": 0.087, "formation_energy_eV_per_atom": -1.343, "structure_is_from": "the Materials Project"}, {"formula": "FeS", "space_group": "P4/nmm", "share_of_atoms": 0.05, "formation_energy_eV_per_atom": -0.532, "structure_is_from": "the Materials Project"}, {"formula": "SiC", "space_group": "P6_3mc", "share_of_atoms": 0.025, "formation_energy_eV_per_atom": -0.324, "structure_is_from": "the Materials Project"}], "energy_above_that_mixture_meV_per_atom": 138}, "measured": ["Measured at 173 K: a = 9.045 Å, b = 9.259 Å, c = 11.537 Å, α = 105.22°, β = 96.81° and γ = 114.70° (Tanifuji et al., Inorganic chemistry, 2016; COD 4347564). The relaxed volume is 5.6% smaller. In the measured cell, the relaxed fractional coordinates put every atom but H within 0.24 Å of its measured place, and every H within 0.52 Å. A measured place of H is often rough, above all where it was found with X-rays, which hardly see H and put it too near the atom that it is bonded to."], "notes_on_the_results": {"notes": ["DFT reaches this structure both by itself and after a learned potential has taken the relaxation's first steps. No distortion of lower symmetry was looked for, except any that an order of spins or orbitals brings, so the crystal may be unstable against one.", "Some of its opposed spins lie within one molecule or ion, so they may only be paired there, with no long-range order.", "Its volume ends 6% smaller than in the measured structure from which it began. The calculation leaves out thermal and zero-point expansion.", "Through its 2 N and 2 S, Fe shares an edge with 1 Fe. That count leaves out Si and C.", "The strongest bonds, judged by their lengths, form separate Fe₂Si₄C₂₂N₄H₄₆S₂ groups, and the shortest contact between those is H–H at 2.13 Å. Between atoms other than H it is C–C at 3.36 Å.", "The formation energy is relative to N₂ molecules, H₂ molecules, ferromagnetic bcc Fe, diamond Si, graphite and orthorhombic S₈.", "The band gap is indirect, from Γ to a point near k = (0.29, 0.33, −0.42). The least direct gap lies at the zone-boundary point k = (0, 0.5, −0.5). Here k is in the reciprocal axes of the conventional cell."]}, "run_times": {"relaxation_and_ground_state": ["The learned potential PET-OMat, first guess at the structure, which DFT may not use (80 atoms): 76 s on 4 vCPUs (AMD EPYC).", "r²SCAN+rVV10 single point, 35 runs: from 18 s (80 atoms, 18 k-points, light settings) to 2.0 min (160 atoms, 30 k-points, spin-polarised, light settings) on 16 vCPUs (Intel Xeon), summing to 28 min.", "r²SCAN+rVV10 relaxation, 6 runs (80 atoms, spin-polarised): from 65 s (36 k-points, 2 steps) to 3.9 min (3×3×3 k-mesh, 14 steps) on 16 vCPUs (Intel Xeon), summing to 13 min.", "r²SCAN+rVV10 single point with band energies, 2 runs (80 atoms, 60 k-points, spin-polarised): 5.0 min (bands at 69 k-points) and 5.8 min (bands at 75 k-points) on 16 vCPUs (Intel Xeon).", "Together these used 14 vCPU-hours."]}}